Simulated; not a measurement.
{"formula": "MgGa2Cl8", "space_group": "C2/c", "property": "electric field gradients and quadrupole couplings", "method": {"name": "r²SCAN+rVV10", "program": "dft", "known_error": "In our tests on 74 crystals, 83 quadrupole couplings of various elements lay typically 10% from the measured ones, and within 25% four times in five, though small ones can be far off."}, "notes": ["The gradients are for atoms at rest. Vzz is the tensor's principal value of largest size. A coupling is the size of eQVzz/h, for the isotope's tabulated quadrupole moment Q (Stone, IAEA, INDC(NDS)-0833, 2021). A site's number counts its element's sites in the structure's order.", "The remaining notes are on the crystal's structure and ground state.", "The gap of a halide in r²SCAN+rVV10 is typically 25 to 35% too narrow, by our tests."], "caution": "The crystal's structure or ground state is in some doubt; see the notes after the results.", "structure": {"cell": {"a": 17.03, "b": 7.514, "c": 11.691, "beta": 131.86}, "sites": [["Mg", "4e", 0, -0.0134, 0.25], ["Ga", "8f", 0.0902, 0.2578, 0.536], ["Cl", "8f", 0.0716, 0.2273, 0.1898], ["Cl", "8f", 0.0897, 0.2552, 0.7245], ["Cl", "8f", 0.1594, 0.0124, 0.5291], ["Cl", "8f", 0.1662, 0.4937, 0.5525]], "relaxed_in": "r²SCAN+rVV10", "starting_structure": "a calculated one from the Alexandria database"}, "values": {"sites": {"Mg": {"Vzz_1e21_V_per_m2": -0.3, "asymmetry": 0.18, "isotope": "25Mg", "quadrupole_coupling_size_MHz": 1.42, "highest_NQR_line_MHz": 0.423}, "Ga": {"Vzz_1e21_V_per_m2": -5.04, "asymmetry": 0.47, "isotope": "69Ga", "quadrupole_coupling_size_MHz": 20.8, "highest_NQR_line_MHz": 10.8}, "Cl1": {"Vzz_1e21_V_per_m2": 14.8, "asymmetry": 0.58, "Vzz_axis": "towards a neighbouring Ga", "isotope": "35Cl", "quadrupole_coupling_size_MHz": 29.3, "highest_NQR_line_MHz": 15.4}, "Cl2": {"Vzz_1e21_V_per_m2": 17.0, "asymmetry": 0.36, "Vzz_axis": "towards a neighbouring Ga", "isotope": "35Cl", "quadrupole_coupling_size_MHz": 33.6, "highest_NQR_line_MHz": 17.2}, "Cl3": {"Vzz_1e21_V_per_m2": 14.7, "asymmetry": 0.62, "Vzz_axis": "towards a neighbouring Ga", "isotope": "35Cl", "quadrupole_coupling_size_MHz": 29.1, "highest_NQR_line_MHz": 15.5}, "Cl4": {"Vzz_1e21_V_per_m2": 20.6, "asymmetry": 0.06, "Vzz_axis": "towards a neighbouring Ga", "isotope": "35Cl", "quadrupole_coupling_size_MHz": 40.7, "highest_NQR_line_MHz": 20.3}}}, "ground_state": {"method": "r²SCAN+rVV10", "program": "dft", "energy_above_hull_meV_per_atom": 0, "magnetic_order": "none"}, "notes_on_the_results": {"notes": ["By Löwdin's projections, Cl1's p orbital along the axis of Vzz holds 1.64 electrons, and the two across it 1.91 each on average; Cl2's p orbital along the axis of Vzz holds 1.64 electrons, and the two across it 1.92 each on average; Cl4's p orbital along the axis of Vzz holds 1.59 electrons, and the two across it 1.91 each on average. These counts move charge from anions to cations, so they compare only between sites with like neighbours, and to about 0.03 electron. In our tests such counts followed large changes of a gradient, but not always those of about 10%.", "The remaining notes are on the crystal's structure and ground state.", "The crystal's relaxation moved far from the starting structure."]}, "run_times": {"this_property": ["r²SCAN+rVV10 single point with electric field gradients (22 atoms, 75 k-points): 8 s on 16 vCPUs (AMD EPYC).", "r²SCAN+rVV10 single point (22 atoms, 75 k-points): 26 s on 16 vCPUs (Intel Xeon).", "Together these used 9.1 vCPU-minutes."]}}